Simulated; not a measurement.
{"formula": "Ca3Ag8", "space_group": "Im-3m", "property": "shifts of the vibrations at Γ with pressure", "method": {"name": "harmonic modes at Γ, from force constants by perturbation theory in r²SCAN, in cells with 2% less and more volume, with the shape and atoms relaxed", "program": "The DFT code, with our own scripts for the modes and their slopes", "known_error": "In our only test on a metal, Sb, the slope was nearly twice the measured one, while in 14 insulators without moments, half of 62 measured slopes, all under 10 cm⁻¹ per GPa, were met within 0.4."}, "notes": ["A Grüneisen parameter is −d ln ν/d ln V, and a slope is that times the frequency over the bulk modulus, both at zero pressure and 0 K.", "Under 50 cm⁻¹ neither a Grüneisen parameter nor a slope counts as a value, since a small error in the forces can change them much.", "In our tests, two codes' Grüneisen parameters differed by up to 0.15 for lines above 170 cm⁻¹, and mostly by up to 0.4 for those from 90 to 150, and none under 90 was compared. For a line near 90 cm⁻¹ that pressure softens fast, they were −5.9 and −4.4.", "In our tests on 20 non-magnetic metals in r²SCAN, 1.5 times the k-points along each axis changed the highest line's Grüneisen parameter by 3% or less in 18, and by 10 and 14% in the other two.", "The k-points can move a metal's low modes far: in our tests a denser mesh raised one by half in one metal, and made a large imaginary one real in another."], "caution": "Some of these results are doubtful; see the notes after them.", "structure": {"cell": {"a": 9.919}, "sites": [["Ca", "12e", 0.2825, 0, 0], ["Ag", "8c", 0.25, 0.25, 0.25], ["Ag", "24h", 0, 0.3393, 0.3393]], "relaxed_in": "r²SCAN", "starting_structure": "a calculated one from the Materials Project"}, "values": {"highest_mode_slope_cm-1_per_GPa": 5.7, "highest_mode_gruneisen_parameter": 1.78, "least_gruneisen_parameter_of_modes_from_50_cm-1": 0.9, "modes": [{"frequency_cm-1": 6, "symmetry": "A2g", "allowed_in": "neither Raman nor infrared", "gruneisen_parameter": null, "slope_cm-1_per_GPa": null, "kinetic_energy_and_motion": "Ag 100%"}, {"frequency_cm-1": 21, "symmetry": "A2u", "allowed_in": "neither Raman nor infrared", "gruneisen_parameter": null, "slope_cm-1_per_GPa": null, "kinetic_energy_and_motion": "Ag 100%"}, {"frequency_cm-1": 30, "symmetry": "T1u", "allowed_in": "infrared", "gruneisen_parameter": null, "slope_cm-1_per_GPa": null, "kinetic_energy_and_motion": "Ag 98%"}, {"frequency_cm-1": 54, "symmetry": "T2u", "allowed_in": "neither Raman nor infrared", "gruneisen_parameter": 1.3, "slope_cm-1_per_GPa": 1.3, "kinetic_energy_and_motion": "Ag 92%"}, {"frequency_cm-1": 56, "symmetry": "Eg", "allowed_in": "Raman", "gruneisen_parameter": 3.5, "slope_cm-1_per_GPa": 3.5, "kinetic_energy_and_motion": "Ag 87%"}, {"frequency_cm-1": 67, "symmetry": "T1u", "allowed_in": "infrared", "gruneisen_parameter": 2.9, "slope_cm-1_per_GPa": 3.5, "kinetic_energy_and_motion": "Ag 94%"}, {"frequency_cm-1": 68, "symmetry": "A1g", "allowed_in": "Raman", "gruneisen_parameter": 2.6, "slope_cm-1_per_GPa": 3.1, "kinetic_energy_and_motion": "Ag 95%"}, {"frequency_cm-1": 75, "symmetry": "Eu", "allowed_in": "neither Raman nor infrared", "gruneisen_parameter": 1.7, "slope_cm-1_per_GPa": 2.2, "kinetic_energy_and_motion": "Ag 100%"}, {"frequency_cm-1": 79, "symmetry": "T2g", "allowed_in": "Raman", "gruneisen_parameter": 0.9, "slope_cm-1_per_GPa": 1.2, "kinetic_energy_and_motion": "Ag 99%"}, {"frequency_cm-1": 81, "symmetry": "T1g", "allowed_in": "neither Raman nor infrared", "gruneisen_parameter": 1.5, "slope_cm-1_per_GPa": 2.1, "kinetic_energy_and_motion": "Ag 97%"}, {"frequency_cm-1": 93, "symmetry": "T1u", "allowed_in": "infrared", "gruneisen_parameter": 1.8, "slope_cm-1_per_GPa": 3.0, "kinetic_energy_and_motion": "Ag 95%"}, {"frequency_cm-1": 100, "symmetry": "T1g", "allowed_in": "neither Raman nor infrared", "gruneisen_parameter": 1.5, "slope_cm-1_per_GPa": 2.7, "kinetic_energy_and_motion": "Ca 64%, Ag 36%"}, {"frequency_cm-1": 112, "symmetry": "A2u", "allowed_in": "neither Raman nor infrared", "gruneisen_parameter": 1.1, "slope_cm-1_per_GPa": 2.1, "kinetic_energy_and_motion": "Ag 100%"}, {"frequency_cm-1": 121, "symmetry": "T2g", "allowed_in": "Raman", "gruneisen_parameter": 1.8, "slope_cm-1_per_GPa": 3.9, "kinetic_energy_and_motion": "Ag 57%, Ca 43%"}, {"frequency_cm-1": 122, "symmetry": "T2u", "allowed_in": "neither Raman nor infrared", "gruneisen_parameter": 2.5, "slope_cm-1_per_GPa": 5.4, "kinetic_energy_and_motion": "Ag 66%, Ca 34%"}, {"frequency_cm-1": 129, "symmetry": "T1u", "allowed_in": "infrared", "gruneisen_parameter": 1.5, "slope_cm-1_per_GPa": 3.5, "kinetic_energy_and_motion": "Ca 80%, Ag 20%"}, {"frequency_cm-1": 133, "symmetry": "Eg", "allowed_in": "Raman", "gruneisen_parameter": 3.2, "slope_cm-1_per_GPa": 7.5, "kinetic_energy_and_motion": "Ag 97%"}, {"frequency_cm-1": 138, "symmetry": "T2u", "allowed_in": "neither Raman nor infrared", "gruneisen_parameter": 1.7, "slope_cm-1_per_GPa": 4.1, "kinetic_energy_and_motion": "Ag 63%, Ca 37%"}, {"frequency_cm-1": 141, "symmetry": "T1g", "allowed_in": "neither Raman nor infrared", "gruneisen_parameter": 1.7, "slope_cm-1_per_GPa": 4.2, "kinetic_energy_and_motion": "Ag 67%, Ca 33%"}, {"frequency_cm-1": 148, "symmetry": "T2u", "allowed_in": "neither Raman nor infrared", "gruneisen_parameter": 1.8, "slope_cm-1_per_GPa": 4.7, "kinetic_energy_and_motion": "Ag 79%, Ca 21%"}, {"frequency_cm-1": 152, "symmetry": "Eg", "allowed_in": "Raman", "gruneisen_parameter": 1.6, "slope_cm-1_per_GPa": 4.5, "kinetic_energy_and_motion": "Ca 84%, Ag 16%"}, {"frequency_cm-1": 158, "symmetry": "T1u", "allowed_in": "infrared", "gruneisen_parameter": 1.9, "slope_cm-1_per_GPa": 5.4, "kinetic_energy_and_motion": "Ca 66%, Ag 34%"}, {"frequency_cm-1": 160, "symmetry": "T2g", "allowed_in": "Raman", "gruneisen_parameter": 1.8, "slope_cm-1_per_GPa": 5.2, "kinetic_energy_and_motion": "Ca 56%, Ag 44%"}, {"frequency_cm-1": 175, "symmetry": "A1g", "allowed_in": "Raman", "gruneisen_parameter": 2.25, "slope_cm-1_per_GPa": 7.0, "kinetic_energy_and_motion": "Ca 95%"}, {"frequency_cm-1": 178, "symmetry": "Eu", "allowed_in": "neither Raman nor infrared", "gruneisen_parameter": 1.49, "slope_cm-1_per_GPa": 4.7, "kinetic_energy_and_motion": "Ag 100%"}, {"frequency_cm-1": 179, "symmetry": "T1u", "allowed_in": "infrared", "gruneisen_parameter": 1.78, "slope_cm-1_per_GPa": 5.7, "kinetic_energy_and_motion": "Ag 71%, Ca 29%"}], "bulk_modulus_GPa": 56}, "ground_state": {"method": "r²SCAN", "program": "dft", "energy_above_hull_meV_per_atom": 38, "magnetic_order": "none"}, "notes_on_the_results": {"notes": ["In frozen waves, with the same functional and other k-points, the mode nearest to the one at 6 cm⁻¹ lies at 20, so that frequency is doubtful.", "The line at 6 cm⁻¹ would turn imaginary within the range of volume, so its slope holds only close to the relaxed crystal.", "If it's really a metal, free electrons largely hide the infrared lines.", "The lowest frequency is too near zero to tell whether the crystal would distort, since for such a vibration a real one under 20 cm⁻¹ can't be told from an imaginary one.", "Its harmonic spectrum, by frozen waves, has a mode of 10i cm⁻¹ at Γ, so the crystal may distort at 0 K, and all of this is for the undistorted structure."]}, "run_times": {"this_property": ["r²SCAN relaxation in a fixed cell, 3 runs (22 atoms, 6×6×6 k-mesh): from 27 s to 28 s (both of those: 4 steps) on 16 vCPUs (AMD EPYC), summing to 82 s.", "r²SCAN DFPT Γ-point phonons with their ground state, 3 runs (22 atoms, 6×6×6 k-mesh): 41 to 58 min each on 16 vCPUs (AMD EPYC), summing to 2.4 h.", "Together these used 38 vCPU-hours."]}}